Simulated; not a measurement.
{"film": "amorphous In–Ga–Zn oxide (In:Ga:Zn = 5:1:6)", "defect": "an oxygen vacancy", "series": "Oxygen vacancies in amorphous In–Ga–Zn oxide (In:Ga:Zn = 5:1:6), from site to site", "method": "Plane-wave PAW DFT in our DFT code, at the one k-point (¼, ¼, ¼) and at the film's own fixed lattice. r²SCAN found the structures, with the middle of a smooth cutoff at 330 eV in the searches and then at 540 eV. HSE06, DD-PBE0 and HISS are single points at those structures, at 510 eV. DD-PBE0 has 1/ε∞ = 0.256 of exact exchange, by the film's calculated ε∞, and HISS is a double range-separated hybrid. An even number of electrons was relaxed without spin, and then tested for a lower magnetic state in r²SCAN, but in the hybrids only at saddles with a narrow gap. \"HSE06, relaxed\" is no single point, but has each structure converged again in HSE06. At each charge DFT relaxed starting structures about the site, and for a full shell that stayed there a learned potential proposed more. The lowest form at the site was taken, which needn't be the lowest in the cell. Where hops were searched, it then settled, step by step, into any lower minimum that it reaches with its electrons kept, either over less than 0.2 eV or, if that minimum is no hop away, by a way no higher than its lowest hop. Values are for the settled form unless they say otherwise. A vacancy lies at that O site of the perfect film which is left over when all O are matched to those by the least movement, so it can move while trapped electrons stay on some of the same metals. An ionised one often settles at another site, and its main level then includes that move. Annealing, which wasn't done, would let an ionised one find lower sites and the glass close up further about it, and so raise its levels. A formation energy has the Fermi level at the conduction edge, counts O from ½O₂ and H from ½H₂ at rest, and has Kumagai and Oba's correction for a charge's images. A level (q/q′) is the Fermi level at which those charges tie. Levels are counted from the same method's conduction edge in the perfect cell, with its atoms at rest, so a negative one is in the gap and a positive one in the band. That edge is at Γ, from a 2×2×2 mesh. Electrons that spread over more than a quarter of the atoms are the band's, and give no value. Atoms' shares and charges, lengths and harmonic wavenumbers are r²SCAN's. A free energy adds the ideal gas and three modes for each atom that comes or goes, and no other change in the film's vibrations or edges. To see whether the glass itself had relaxed, each full shell's form was undone, with any missing O put back in the best of up to 25 holes. A form one hop away wasn't, and may include such a gain. It's the end of one of the lowest few hops, and others may end lower. In, Ga and Zn count as bonded to O within 2.65, 2.35 and 2.5 Å, and to H within 2.45, 2.2 and 2.25. A bond to O is broken or made if it passes that by 0.15 Å on both sides. Coordinates are in Å from the O, the vacant site, the H or the middle of two H.", "film's_making": "The film is modelled by 7 cubic, periodic and stoichiometric cells of 162 atoms, with no surface and no hydrogen of their own. A learned potential cooled each from a melt, at 10 K/ps from 1,900 to 700 K, at no pressure. 1 more of this film's cells was dropped for beginning to crystallise. r²SCAN relaxed the cells to zero pressure, though a cube keeps a shear stress of about 1 GPa, and aged them: it put a vacancy (neutral, and +2) or a proton at each O, or a hydride beside each metal atom, relaxed, undid that and relaxed again, and kept any form that was over 0.04 eV lower with no O–O or metal–metal bond. A wider search can still find lower ones. A sputtered or ALD film isn't made so, and its structure may differ.", "known_errors": "At 34 sites r²SCAN's search was repeated with twice the effort and another seed. Of their 60 forms, 49 kept their energy within 0.05 eV. Seven came out lower, by up to 0.4 eV (about 30% of r²SCAN's gap), and four higher, by up to 0.75. Forms in five compositions were relaxed again in cells eight times as large, in r²SCAN at the lower cutoff and with no new search. Some bare vacancies then gave their electrons to the band, and fell by 0.4 to 1.5 eV (30% of r²SCAN's gap or more), so the small cell can hold forms that a film wouldn't. They were all three neutral ones whose filled level lay within 0.3 eV of the conduction edge, three of 13 from there to 0.7, and seven of nine at +1 within 0.6, but none of 13 deeper forms. With electrons kept at the defect, 39 levels moved by 0.05 eV (root mean square; 4% of that gap), and 81 formation energies by 0.06, but 20 others, in which more than five atoms move over 0.5 Å, by 0.18 (15%). At the same structures, 16 r²SCAN levels differed in VASP by 0.04 eV, and 40 formation energies by 0.07 (root mean squares; 3 and 5% of the gap). From each method's conduction edge, 29 levels lay on average 0.57 eV higher in r²SCAN than in the RPA with G₀W₀'s edge, and 0.40 higher in HSE06 (19 and 14% of G₀W₀'s gap). DD-PBE0's and HISS's differed from the RPA's by 2 and 5% of it (root mean squares), though their gaps are 17% wider. Where the ionised vacancy barely stays at its site, how far it settles depends on the search. ", "lab_check": "We found no measured thermodynamic level or formation energy of this defect in an amorphous film, so those and their trends with composition are unchecked. In crystalline ZnO, each method makes the vacancy deep, with no stable +1 charge, as is observed. Its filled level's depth there was 32% (1.0 eV) less than its absorption peak's energy in HSE06, which misses our bar of 0.8 eV, and 9 to 11% less in DD-PBE0 and HISS. With no bar set, 53 neutral vacancies' filled levels in amorphous InGaZnO₄ were compared with the mean optical depths of states in two sorts of transistor, which were put down to vacancies only by comparison with DFT. On average HSE06's were 17 and 31% too shallow, DD-PBE0's 36 and 13% too deep, and HISS's within 15%. HSE06's gap of amorphous InGaZnO₄ is 21% under measured ones, and DD-PBE0's and HISS's are 8 to 9% over.", "cell": {"atoms": "In30 Ga6 Zn36 O90", "side_Å": 12.78, "film's_density_g/cm³": 6.14}, "site": "cell 3, site 79 (In2Zn2), an O that was chosen at random, apart from its cell's others", "that_O_in_the_perfect_film": {"its_metals_(and_how_many_O_each_has)": "Zn at 1.99 Å (4 O), Zn at 1.99 Å (4 O), In at 2.12 Å (4 O), In at 2.19 Å (5 O)", "Bader_charge_e": -1.28, "electron's_potential_energy_over_the_mean_at_O_eV": -0.07, "atoms_within_3.5_Å_xyz": "O 0.00 0.00 0.00; Zn -0.01 -1.86 0.70; Zn 0.90 0.41 1.73; In 0.91 0.15 -1.91; In -1.06 1.90 -0.18; O -0.26 2.12 1.74; O 0.27 2.07 -1.83; O -0.63 -2.70 -0.85; O 1.89 -1.91 1.21; O 2.98 0.56 -1.22; O 2.44 1.59 1.70; O -3.06 1.41 0.03; O -1.14 -2.23 2.35"}, "cell's_gap_eV": {"r²SCAN": 0.97, "HSE06": 2.08, "DD-PBE0": 2.82, "HISS": 2.95, "HSE06, relaxed": 2.13}, "calculated_static_permittivity_in_the_correction": 13.6, "charges": [{"charge": "+2", "starting_structures": "26, of which 3 went to another place or bonding", "film's_change": {"furthest_move": "O by 1.35 Å", "move_over_0.5_Å": "7 O, 2 In and 1 Zn", "bonds_broken": "4 In–O and 5 Zn–O", "bonds_made": "3 In–O and 2 Zn–O"}, "atoms_within_3.5_Å_xyz": "O -0.71 -1.37 -0.81; In 0.38 -0.19 -2.16; Zn -0.03 -2.06 0.83; Zn 1.07 0.25 1.96; In -1.11 2.02 -0.18; O -0.13 1.81 1.62; O 0.28 1.78 -1.69; O 1.73 -1.45 1.38; O 3.16 0.47 -1.03; O -3.07 1.46 -0.02", "formation_energy_eV": {"r²SCAN": 2.3, "HSE06": 2.42, "DD-PBE0": 3.09, "HISS": 3.3, "HSE06, relaxed": 2.49}, "of_which_the_images'_correction_in_r²SCAN_eV": 0.39}, {"charge": "+1", "starting_structures": "8, of which 5 gave electrons to the conduction band", "trapped_electrons": {"of_the_highest_filled_level": "In with 4 O has 20% (and gains 0.37 e), In with 4 O has 6% (and gains 0.15 e), Zn with 3 O has 4% (and gains 0.08 e)", "closest_of_those_metals": "In–In at 3.24 Å, against 3.15 in the perfect film"}, "film's_change": {"furthest_move": "O by 0.59 Å", "move_over_0.5_Å": "2 O and 1 Zn", "bonds_broken": "1 In–O and 3 Zn–O", "bonds_made": "1 In–O and 1 Zn–O"}, "trapped_electrons'_Kohn–Sham_level_eV": {"r²SCAN": -0.12, "HSE06": -0.58, "DD-PBE0": -1.25, "HISS": -1.01}, "formation_energy_eV": {"r²SCAN": 3.37, "HSE06": 3.4, "DD-PBE0": 3.75, "HISS": 4.13}, "of_which_the_images'_correction_in_r²SCAN_eV": 0.1}, {"charge": "0", "starting_structures": "35, of which 9 gave electrons to the conduction band", "trapped_electrons": {"of_the_highest_filled_level": "In with 3 O has 17% (and gains 0.65 e), Zn with 3 O has 10% (and gains 0.28 e)", "closest_of_those_metals": "In–Zn at 2.83 Å, against 3.42 in the perfect film"}, "film's_change": {"furthest_move": "In by 0.79 Å", "move_over_0.5_Å": "2 In and 2 O", "bonds_broken": "3 In–O", "bonds_made": "3 In–O"}, "atoms_within_3.5_Å_xyz": "In 0.97 -0.09 -1.33; Zn -0.08 -1.66 0.77; Zn 1.09 0.27 1.79; In -1.00 2.03 -0.29; O -0.10 1.96 1.58; O 0.42 1.88 -1.80; O -0.67 -2.61 -0.72; O 1.79 -1.77 1.44; O -2.95 1.44 0.01; O 3.13 0.44 -0.99; O -1.16 -2.21 2.37", "trapped_electrons'_Kohn–Sham_level_eV": {"r²SCAN": -0.38, "HSE06": -0.96, "DD-PBE0": -1.65, "HISS": -1.42, "HSE06, relaxed": -1.03}, "formation_energy_eV": {"r²SCAN": 3.44, "HSE06": 3.21, "DD-PBE0": 3.24, "HISS": 3.62, "HSE06, relaxed": 3.22}}], "level_(+2/0)_from_the_conduction_edge_eV": {"r²SCAN": 0.57, "HSE06": 0.4, "DD-PBE0": 0.08, "HISS": 0.16, "HSE06, relaxed": 0.36}, "stable_charge_at_the_conduction_edge,_before_any_hop": {"r²SCAN": "+2", "HSE06": "+2", "DD-PBE0": "+2", "HISS": "+2", "HSE06, relaxed": "+2"}, "those_methods_agree_on_it": true, "levels_with_every_charge_at_the_chosen_site_eV": {"(+2/+1)": {"r²SCAN": 1.07, "HSE06": 0.98, "DD-PBE0": 0.67, "HISS": 0.83}, "(+1/0)": {"r²SCAN": 0.07, "HSE06": -0.19, "DD-PBE0": -0.51, "HISS": -0.51}}, "correlation_energy_U_there,_the_second_electron's_level_less_the_first's_eV": {"r²SCAN": -0.99, "HSE06": -1.16, "DD-PBE0": -1.18, "HISS": -1.35}, "notes": ["At charge +2, the film doesn't go back once the defect is undone, but in r²SCAN stays 0.08 eV over where it began.", "At charge +1, in r²SCAN and HSE06, the highest filled level lies over the conduction edge or within 0.6 eV of it, so in a larger cell the band may take its electrons.", "At charge +1, relaxing in HSE06 led to another structure, with a move of 0.6 Å, so that has no value.", "At charge 0, r²SCAN's search found a way under 0.2 eV high on which it gives electrons to the conduction band."], "note_on_the_runs": "A run of rough relaxations has up to four, with the time of all and the steps of the longest.", "run_times": ["rough r²SCAN relaxations of a search, in our DFT code, 48 runs (161 to 162 atoms): 49 to 799 s each on 8 vCPUs (AMD EPYC, Intel Xeon).", "relaxations with a learned potential, and not DFT, 2 runs (161 atoms): 5 s each on one shared H100.", "r²SCAN relaxation and single point, in our DFT code, 5 runs (161 to 162 atoms): 209 to 619 s each on 8 vCPUs (AMD EPYC, Intel Xeon).", "single points in HSE06, DD-PBE0, HISS, with the search for lower states, in our DFT code, 3 runs (161 to 162 atoms): 35 to 36 s each on one H200.", "HSE06 relaxation and single point, in our DFT code, 3 runs (161 to 162 atoms): 24 to 28 s each on one H200.", "rough r²SCAN relaxations of a search, in our DFT code, 5 runs (161 atoms): 159 to 810 s each on 4 vCPUs (AMD EPYC, Intel Xeon).", "single points in HSE06, DD-PBE0, HISS, with the search for lower states, in our DFT code (161 atoms): 11,577 s on 16 vCPUs (Intel Xeon).", "HSE06 relaxation and single point, in our DFT code (161 atoms): 6,910 s on 16 vCPUs (Intel Xeon).", "the molecule O₂ in each method, in our DFT code (2 atoms): 66 s on one H200.", "r²SCAN force constants by finite differences, in our DFT code (162 atoms): 233 s on 8 vCPUs (AMD EPYC).", "r²SCAN relaxation and single point, in our DFT code (162 atoms): 16 s on one H200.", "single points in r²SCAN, HSE06, DD-PBE0, HISS, with the search for lower states, in our DFT code (162 atoms): 139 s on one H200.", "single points in HSE06, with the search for lower states, in our DFT code (162 atoms): 37 s on one H200."]}